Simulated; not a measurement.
{"formula": "UOF4", "space_group": "R3m", "property": "electronic permittivity and Born charges", "method": {"name": "HSE06 perturbation theory, with the ions held, on the structure from r²SCAN", "program": "dft", "known_error": "In our tests of HSE06 on 19 crystals without moments, the electronic permittivity was typically 2% from the measured one, and at worst 35% too low, but no tested crystal had Pa or a heavier actinide."}, "notes": ["The indices and the reflectance, at normal incidence, hold well below the gap and above the vibrations, and the polarisability is by Clausius and Mossotti's relation. A single permittivity is a mean over directions, and the single index and the reflectance follow from the mean electronic permittivity. The principal indices are listed lowest first, and the birefringence is their spread.", "Tensors have x along a and y in the plane of a and b, and a Born tensor is that of the atom at its site's listed position, with a row for each direction of the field. An element's sites are numbered in the structure's order.", "The structure's stability wasn't tested in HSE06.", "The values leave out spin–orbit coupling.", "The remaining notes are on the crystal's structure and ground state.", "Where empty 5f levels set the gap, that in r²SCAN can be far narrower than a hybrid functional's, and we haven't tested it against measurement.", "With spin–orbit coupling a gap in r²SCAN is usually too narrow, so it needn't be nearer the real one than the gap without."], "structure": {"cell": {"a": 13.348, "c": 5.68}, "sites": [["U", "9b", 0.1379, 0.8621, 0], ["O", "9b", 0.196, 0.804, 0.2012], ["F", "9b", 0.0748, 0.9252, 0.7718], ["F", "9b", 0.0774, 0.9226, 0.261], ["F", "18c", 0.0912, 0.3801, 0.7485]], "relaxed_in": "r²SCAN", "starting_structure": "a measured one from the Crystallography Open Database"}, "values": {"electronic_permittivity": 2.39, "refractive_index": 1.54, "principal_refractive_indices": [1.533, 1.55, 1.55], "birefringence": 0.017, "reflectance_below_the_gap": 0.046, "electronic_polarisability_Å3_per_formula_unit": 7.35, "electronic_permittivity_tensor": [[2.4, 0, 0], [0, 2.4, 0], [0, 0, 2.35]], "born_charges_e": [{"site": "U", "mean": 5.4, "tensor": [[5.2, 0.51, -0.62], [0.51, 5.79, 0.36], [-0.3, 0.17, 5.2]]}, {"site": "O", "mean": -0.85, "tensor": [[-0.89, 0.2, -0.45], [0.2, -0.66, 0.26], [-0.46, 0.27, -1.0]]}, {"site": "F1", "mean": -0.81, "tensor": [[-0.88, 0.3, -0.54], [0.3, -0.53, 0.31], [-0.68, 0.39, -1.01]]}, {"site": "F2", "mean": -0.91, "tensor": [[-0.93, 0.16, 0.58], [0.16, -0.75, -0.33], [0.48, -0.28, -1.04]]}, {"site": "F3", "mean": -1.42, "tensor": [[-1.66, 1.15, -0.75], [0.94, -1.52, 0.63], [-0.7, 0.75, -1.07]]}]}, "ground_state": {"method": "r²SCAN", "program": "dft", "energy_above_hull_meV_per_atom": 27, "magnetic_order": "none"}, "run_times": {"this_property": ["HSE06 single point (18 atoms, 3×3×3 k-mesh): 61 s on 16 vCPUs (AMD EPYC).", "HSE06 DFPT permittivity and Born charges with their ground state (18 atoms, 3×3×3 k-mesh): 3.6 min on 32 vCPUs (AMD EPYC).", "Together these used 2.2 vCPU-hours."]}}